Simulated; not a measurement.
{"formula": "CoIrTe6", "space_group": "R-3", "property": "relaxed structure and formation energy", "method": {"name": "r²SCAN", "program": "dft", "known_error": "On compounds other than oxides and halides in our tests, it missed measured formation enthalpies by 0.06 eV per atom and volumes by 1.6% on average. Its competing phases and elements may have used any of our builds. Put on one zero, their energies agreed within 0.13 meV per atom in nine of ten, but about one magnetic run in fifty ended in another state."}, "notes": ["A learned potential took the relaxation's first steps, and DFT finished it. No distortion of lower symmetry was looked for, except any that an order of spins or orbitals brings, so the crystal may be unstable against one.", "The values with spin–orbit coupling rest on a further run, with no atom moved. All the others leave it out.", "The hull is built from a list of measured and predicted phases of these elements, in the same method. Most of those were relaxed by a learned potential and then loosely by DFT, which in a few left the potential's cell as it was.", "In our tests the cohesive energies of 22 transition metals missed by 0.4 eV per atom on average, and a compound carries its elements' errors in proportion.", "The states at the Fermi level are averaged over about 0.1 eV.", "The formation energy is relative to ferromagnetic fcc Co (lower in r²SCAN than its usual form), fcc Ir and trigonal Te.", "Our list of phases has no other structure of this formula, so none was compared."], "caution": "Some of these results are doubtful; see the notes after them.", "values": {"formation_energy_eV_per_atom": -0.117, "energy_above_hull_meV_per_atom": 96, "cohesive_energy_eV_per_atom": 3.3, "band_gap_eV": 0.0, "states_at_fermi_level_per_eV_per_atom": 0.37, "unenhanced_sommerfeld_coefficient_mJ_per_K2_per_mol_of_atoms": 0.88, "density_g_per_cm3": 8.69, "volume_Å3_per_atom": 24.3, "magnetic_order": "none", "formation_energy_with_spin_orbit_eV_per_atom": -0.114, "band_gap_with_spin_orbit_eV": 0.0, "states_at_fermi_level_with_spin_orbit_per_eV_per_atom": 0.34, "dimensions_of_bonding": 3, "is_polar": false, "nearest_neighbours_Å": {"Co–Te": 2.56, "Ir–Te": 2.65}, "neighbours": {"Co": "6 Te at 2.56 Å [CoTe₆ octahedron, angles 84 to 96°]", "Ir": "6 Te at 2.65 Å [IrTe₆ octahedron, angles 83 to 97°]", "Te": "1 Co at 2.56 Å and 1 Ir at 2.65 Å (Co–Te–Ir 124°)"}, "lowest_mixture_of_other_formulas": [{"formula": "IrTe3", "space_group": "P2_1/c", "share_of_atoms": 0.5, "formation_energy_eV_per_atom": -0.301, "structure_is_by_analogy": true}, {"formula": "CoTe2", "space_group": "Pnnm", "share_of_atoms": 0.375, "formation_energy_eV_per_atom": -0.167, "structure_is_from": "the Materials Project"}, {"formula": "Te", "share_of_atoms": 0.125}], "energy_above_that_mixture_meV_per_atom": 96}, "structure": {"cell": {"a": 6.509, "c": 15.894}, "sites": [["Co", "3a", 0, 0, 0], ["Ir", "3b", 0, 0, 0.5], ["Te", "18f", 0.0093, 0.316, 0.7487]], "relaxed_in": "r²SCAN", "before_relaxation": {"source": "a calculated one from the Alexandria database", "space_group": "R-3", "cell": {"a": 6.522, "c": 15.963}, "sites": [["Co", "3a", 0, 0, 0], ["Ir", "3b", 0, 0, 0.5], ["Te", "18f", 0.0111, 0.3154, 0.7492]]}}, "notes_on_the_results": {"notes": ["In a separate calculation of its elastic constants at 0 K, a strain lowered the structure's energy, so it came out mechanically unstable. These values are for it undistorted.", "Through its 6 Te, Co shares corners with 6 Ir. Through its 6 Te, Ir shares corners with 6 Co.", "No lower state came from starting with parallel or opposed spins."]}, "run_times": {"relaxation_and_ground_state": ["The learned potential PET-OMat, first guess at the structure, which DFT may not use (8 atoms): 9 s on 4 vCPUs (AMD EPYC).", "r²SCAN single point, 8 runs (8 atoms): from 12 s (6×6×6 k-mesh, light settings) to 29 s (162 k-points, spin-polarised, light settings) on 4 vCPUs (AMD EPYC), summing to 2.8 min.", "r²SCAN single point, 6 runs (16 atoms, spin-polarised, light settings): from 15 s to 48 s (both of those: 108 k-points) on 16 vCPUs (AMD EPYC), summing to 3.0 min.", "r²SCAN relaxation (8 atoms, 6×6×6 k-mesh, 6 steps): 10 s on 16 vCPUs (AMD EPYC).", "r²SCAN single point with band energies (8 atoms, 6×6×6 k-mesh, bands at 172 k-points): 12 s on 16 vCPUs (AMD EPYC).", "r²SCAN single point with density of states (8 atoms, 98 k-points, 784-point k-mesh for the density of states): 9 s on 16 vCPUs (AMD EPYC).", "r²SCAN+SOC single point with density of states (8 atoms, 98 k-points, 784-point k-mesh for the density of states): 29 s on 16 vCPUs (AMD EPYC).", "Together these used 76 vCPU-minutes."]}}